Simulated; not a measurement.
{"formula": "Na2CrSnBr6", "space_group": "P1", "property": "magnetic ground state among collinear orders", "method": {"name": "r²SCAN+U+rVV10 (U = 1 eV on Cr)", "program": "dft", "known_error": "On oxides and halides with a U in our tests, it told rightly whether a magnet has a net moment or is an antiferromagnet in 158 of 184, missed measured ordered moments by 0.3 μB on average, and gave an order to 10 of 11 that really have none. Its competing phases and elements may have used any of our builds. Put on one zero, their energies agreed within 0.13 meV per atom in nine of ten, but about one magnetic run in fifty ended in another state."}, "notes": ["The moments are spins alone, and a site's is that within a sphere whose radius is about 0.4 of its atom's shortest bond.", "The values with spin–orbit coupling rest on a further run, with no atom moved and the spins started along c. All the others leave it out.", "In our tests on five chlorides and bromides, the gap in r²SCAN with a U was up to 1.5 eV too narrow.", "With a U, an order of the d orbitals can distort a crystal far more than it really does."], "caution": "Some of these results are doubtful; see the notes after them.", "values": {"magnetic_order": "antiferromagnetic", "kind_of_order_is_decided_in_this_method": false, "net_moment_μB_per_formula_unit": 0.0, "site_moments_μB": {"Cr": [3.59, -3.59]}, "with_spin_orbit": {"sizes_of_spin_moments_μB": {"Cr": 3.59}}, "without_it_on_the_same_k_points": {"sizes_of_spin_moments_μB": {"Cr": 3.59}}, "list_of_orders": [{"order": "the ground state's order (spins opposed in none of the Cr–Cr pairs at 7.06 Å, none at 7.15 Å and all at 7.58 Å)", "energy_meV_per_magnetic_atom": -0.6}, {"order": "spins opposed in all of the Cr–Cr pairs at 7.06 Å, all at 7.15 Å and none at 7.58 Å", "energy_meV_per_magnetic_atom": -0.1}, {"order": "parallel spins", "energy_meV_per_magnetic_atom": 0}, {"order": "spins opposed in all of the Cr–Cr pairs at 7.06 Å, all at 7.15 Å and all at 7.58 Å", "energy_meV_per_magnetic_atom": 0.1}]}, "structure": {"cell": {"a": 7.059, "b": 7.149, "c": 7.578, "alpha": 62.68, "beta": 89.89, "gamma": 62.63}, "sites": [["Na", "1a", 0, 0, 0], ["Na", "1a", 0.4963, 0.004, 0.4775], ["Cr", "1a", 0.695, 0.6065, 0.062], ["Sn", "1a", 0.1941, 0.601, 0.5744], ["Br", "1a", 0.072, 0.1282, 0.2929], ["Br", "1a", 0.3023, 0.1044, 0.791], ["Br", "1a", 0.4355, 0.4946, 0.2707], ["Br", "1a", 0.602, 0.4872, 0.8123], ["Br", "1a", 0.7835, 0.7593, 0.2821], ["Br", "1a", 0.8998, 0.7794, 0.8085]], "relaxed_in": "r²SCAN+U+rVV10 (U = 1 eV on Cr)", "starting_structure": "a calculated one from the Alexandria database"}, "ground_state": {"method": "r²SCAN+U+rVV10", "program": "dft", "energy_above_hull_meV_per_atom": 55}, "notes_on_the_results": {"notes": ["By their coarse meshes of k-points, the list's energies can be several meV off.", "The crystal's relaxation began in space group R3 with 10 atoms in the primitive cell, and didn't keep that symmetry.", "The magnetic order is undecided, since the lowest states are too close to rank with confidence. One of them has a net moment of 4.0 μB per formula unit, and the values are for another. Spins are parallel out to 7.39 Å, and opposed in all of the Cr–Cr pairs at 7.58 Å and in all at 7.67 Å. The spins form alternating (001) layers, 6.5 Å apart. With its spins parallel, the net moment is 4.00 μB per formula unit, which counts the spin outside the spheres too. The spins lie 7.1 Å or more apart and hardly couple, so they would be paramagnetic at all but the lowest temperatures.", "This is the lowest state found from eight collinear starts. The list's distances and energies, per Cr, are from rougher runs with fewer k-points, on the structure relaxed from parallel spins. With the full k-points, and relaxed only where that promised a gain, this state lies 0.6 meV per Cr below parallel spins. Relaxing this order promised next to no gain, so its structure is the one to which the parallel start relaxed. The gap depends on the order: in r²SCAN+U+rVV10 and on the same k-points, another state, with a net moment of 4.0 μB per formula unit, has a gap that is 0.43 eV narrower. In the rougher runs, an opposed order at +0.3 meV per Cr has a gap in r²SCAN+U+rVV10 that is 0.54 eV wider than parallel spins'. The list leaves out further states, from +0.3 up.", "The electrons with a U may settle in several states, and this is the lowest that a search found in this cell. The orbitals with a U have less symmetry than the starting structure, and the atoms were free to follow. A run that starts from free atoms' orbitals, with high parallel spins, ends instead in a metal. That lies 8 meV per atom above the lowest state that a search of the orbitals finds, with both on a starting guess that a learned potential had relaxed and DFT hadn't."]}}